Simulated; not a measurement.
{"material": "amorphous Hf₆₁Al₂₅Zr₉Sc₅ oxide", "family": "amorphous high-κ oxides", "design": {"base": "Hf", "second": "Sc", "second_percent": 5, "third": "Zr", "third_percent": 9, "fourth": "Al", "fourth_percent": 25, "nitrogen": 0}, "nominal_atomic_percent": {"Al": 8.77, "Hf": 21.4, "O": 64.91, "Sc": 1.75, "Zr": 3.16}, "method": "One cell of this glass, which learned potentials quenched from the melt and DFT then relaxed. One cell's values scatter about the glass's. Springs kept the hot anions from pairing. So fast a quench leaves more disorder than a real glass has, and the composition may really crystallise or unmix. VASP then calculated the cells in r²SCAN+rVV10 at one k-point, without spin. A cell counts as relaxed if no force is over 0.15 eV/Å. A learned potential proposes how the ions follow a strain or a field, and directions in which it slides are pinned. That can leave one cell's modulus a fifth too high. The moduli are Voigt's averages, an upper bound. Neighbours are counted within 1.32 times the cation's usual distance to its three nearest anions, and their means are over the cations. The mean bond length averages each kind of bond's median. The formation energy is from the elements' crystals and molecules, whose runs had their own cutoff and k-meshes, with no correction. The electrons' responses are plain r²SCAN's. The spectrum is of independent electrons on a finer mesh, with the empty bands raised by HSE06's shift. Tauc's line is fitted where α is 30,000 to 200,000 per cm, and no gap is given where it ends well below the cells' lowest transitions. The index is at 633 nm, from ε∞ in a finite field, with that spectrum's dispersion.", "check_against_measurements": {"summary": "Against measurements on dense films and bulk glasses of oxides and oxynitrides, this method's mean error, and its root-mean-square error in a change, were: density 1% low and 5% (45 cases); Young's modulus 18% low and 21% (29 cases); index 1% high and 3% (34 cases); dielectric constant κ 3% low and 37% (76 cases); Tauc gap 13% low and 23% (31 cases, and 1 with no value). Over amorphous materials of all sorts, they were 1% high and 2% for 50 bond lengths, and 1% high and 13% for 53 coordination numbers. No formation energy or thermal conductivity was compared.", "properties": {"density": {"bar": "met", "least_change_taken_as_resolved": "12%"}, "Young's modulus": {"bar": "missed, with an error in a change of 21% (23% among films), against a bar of 11% and 64% for predicting no change", "least_change_taken_as_resolved": "26%"}, "refractive index": {"bar": "missed, with an error in a change of 4.1% among films, against a bar of 3.5% and 19% for predicting no change", "least_change_taken_as_resolved": "7%"}, "dielectric constant κ": {"bar": "missed, with an error in a change of 37% (45% among films), against a bar of 15% and 90% for predicting no change", "least_change_taken_as_resolved": "57%"}, "Tauc gap": {"bar": "missed, with an error in a change of 23%, against a bar of 9% and 39% for predicting no change", "least_change_taken_as_resolved": "26%"}, "mean bond length": {"bar": "missed, with an error in a change of 2.7% among films, against a bar of 2% and 22% for predicting no change", "least_change_taken_as_resolved": "4%"}, "mean coordination number": {"bar": "missed, with an error in a change of 13% (15% among films), against a bar of 10% and 69% for predicting no change", "least_change_taken_as_resolved": "17%"}}}, "atoms_in_the_cell": {"Al": 8, "Hf": 21, "O": 63, "Sc": 2, "Zr": 3}, "density_g_per_cm3": 7.931, "youngs_modulus_gpa": 163.93, "mean_coordination": 6.147, "mean_bond_length_angstrom": 2.067, "formation_energy_ev_per_atom": -3.621, "bulk_modulus_gpa": 159.289, "shear_modulus_gpa": 61.699, "failures": [], "structure_from_the_learned_potential": {"cubic_cell_side_angstrom": 10.391, "positions_angstrom": {"Al": [[0.728, 6.634, 3.247], [2.347, 3.362, 10.282], [7.588, 6.828, 8.678], [9.497, 10.268, 2.009], [1.208, 9.652, 3.778], [2.322, 0.522, 1.696], [1.496, 5.946, 0.487], [4.4, 3.985, 5.686]], "Hf": [[10.008, 1.235, 5.463], [7.259, 5.172, 1.23], [7.177, 8.262, 1.011], [7.21, 3.71, 7.462], [10.151, 4.508, 5.137], [5.693, 0.513, 2.326], [10.301, 8.034, 9.969], [2.27, 3.05, 7.217], [0.229, 1.178, 9.356], [7.247, 2.952, 3.995], [2.09, 9.65, 7.334], [0.144, 3.144, 2.241], [3.848, 7.86, 0.239], [9.543, 7.676, 6.452], [6.721, 6.252, 4.441], [9.957, 4.543, 8.358], [4.065, 0.889, 9.865], [7.567, 9.679, 4.66], [4.709, 4.793, 9.509], [5.226, 8.284, 7.456], [7.656, 2.186, 0.248]], "O": [[6.177, 4.574, 2.938], [7.293, 6.898, 2.458], [1.972, 1.149, 7.909], [1.956, 7.536, 9.86], [3.752, 3.903, 0.957], [9.065, 9.035, 0.772], [6.713, 1.896, 7.941], [8.004, 7.745, 4.932], [1.977, 1.578, 0.185], [6.421, 8.176, 9.185], [5.301, 6.118, 0.64], [5.824, 6.915, 6.158], [5.991, 0.857, 0.151], [8.885, 8.225, 8.418], [5.309, 8.868, 1.418], [0.193, 6.041, 9.422], [7.628, 9.806, 2.508], [1.058, 7.846, 7.189], [0.93, 3.146, 8.914], [0.773, 4.812, 3.384], [8.084, 6.58, 10.376], [7.832, 1.293, 5.273], [3.699, 2.36, 5.97], [2.606, 5.068, 9.535], [8.643, 6.004, 7.389], [7.221, 1.91, 2.229], [3.638, 4.727, 7.104], [6.397, 5.325, 8.425], [10.296, 6.57, 4.893], [9.449, 2.732, 3.992], [1.016, 2.737, 5.629], [3.636, 4.114, 4.088], [6.156, 4.007, 5.673], [2.98, 10.211, 3.491], [3.984, 9.792, 8.419], [3.12, 9.729, 0.478], [3.533, 8.578, 6.202], [8.211, 4.86, 4.44], [8.546, 0.647, 9.571], [1.28, 10.271, 5.531], [3.757, 2.813, 9.051], [2.928, 6.544, 1.578], [0.887, 9.864, 1.989], [3.986, 1.321, 1.678], [9.731, 1.254, 7.481], [8.677, 3.874, 1.519], [6.278, 3.735, 0.11], [9.746, 10.225, 3.833], [9.715, 1.498, 1.103], [5.413, 1.874, 3.878], [4.762, 6.734, 3.711], [9.096, 9.649, 6.197], [0.751, 9.683, 9.082], [0.31, 6.881, 1.533], [9.01, 3.577, 6.628], [8.516, 3.498, 9.207], [1.637, 1.924, 2.841], [5.594, 9.555, 4.053], [6.536, 9.582, 6.628], [1.003, 4.919, 6.912], [1.821, 7.947, 3.819], [1.116, 4.214, 0.895], [4.145, 6.937, 8.723]], "Sc": [[2.273, 6.326, 7.986], [3.372, 1.976, 3.978]], "Zr": [[4.182, 5.119, 2.424], [7.912, 0.246, 7.722], [3.881, 8.456, 4.234]]}}, "structure_relaxed_by_dft": {"cubic_cell_side_angstrom": 10.376, "positions_angstrom": {"Al": [[0.723, 6.611, 3.25], [2.326, 3.34, 10.28], [7.592, 6.817, 8.707], [9.466, 10.246, 1.988], [1.21, 9.617, 3.752], [2.312, 0.506, 1.69], [1.483, 5.927, 0.486], [4.414, 3.968, 5.687]], "Hf": [[10.043, 1.227, 5.428], [7.231, 5.172, 1.228], [7.149, 8.265, 1.005], [7.234, 3.909, 7.39], [10.169, 4.49, 5.134], [5.662, 0.511, 2.333], [10.286, 8.012, 9.973], [2.299, 3.031, 7.227], [0.205, 1.154, 9.323], [7.244, 2.952, 3.95], [2.104, 9.622, 7.325], [0.119, 3.117, 2.223], [3.839, 7.835, 0.252], [9.514, 7.679, 6.464], [6.723, 6.231, 4.426], [9.971, 4.507, 8.362], [4.029, 0.877, 9.849], [7.577, 9.649, 4.65], [4.682, 4.772, 9.505], [5.243, 8.269, 7.475], [7.612, 2.193, 0.228]], "O": [[6.165, 4.557, 2.935], [7.264, 6.891, 2.463], [2.008, 1.128, 7.915], [1.952, 7.515, 9.852], [3.72, 3.884, 0.972], [9.02, 9.062, 0.723], [6.64, 2.104, 7.853], [8.016, 7.726, 4.923], [1.947, 1.562, 0.193], [6.415, 8.157, 9.22], [5.273, 6.102, 0.665], [5.863, 6.921, 6.161], [5.968, 0.844, 0.129], [8.908, 8.113, 8.413], [5.274, 8.843, 1.468], [0.187, 6.027, 9.412], [7.611, 9.794, 2.503], [1.065, 7.824, 7.163], [0.94, 3.11, 8.906], [0.774, 4.791, 3.357], [8.087, 6.583, 0.028], [7.838, 1.289, 5.295], [3.741, 2.338, 5.99], [2.589, 5.056, 9.528], [8.58, 5.919, 7.389], [7.208, 1.885, 2.221], [3.685, 4.706, 7.126], [6.376, 5.386, 8.478], [10.307, 6.54, 4.917], [9.448, 2.717, 3.99], [1.078, 2.719, 5.597], [3.614, 4.089, 4.109], [6.16, 4.081, 5.616], [2.991, 10.178, 3.451], [3.988, 9.754, 8.412], [3.101, 9.699, 0.472], [3.559, 8.546, 6.201], [8.226, 4.848, 4.427], [8.479, 0.708, 9.451], [1.318, 10.257, 5.499], [3.727, 2.807, 9.053], [2.904, 6.516, 1.586], [0.87, 9.832, 1.964], [3.971, 1.319, 1.651], [9.773, 1.285, 7.43], [8.633, 3.85, 1.557], [6.239, 3.729, 0.13], [9.73, 10.194, 3.814], [9.672, 1.48, 1.064], [5.396, 1.876, 3.883], [4.755, 6.702, 3.724], [9.1, 9.644, 6.193], [0.74, 9.656, 9.045], [0.297, 6.871, 1.536], [9.046, 3.573, 6.621], [8.484, 3.534, 9.209], [1.605, 1.882, 2.849], [5.599, 9.545, 4.07], [6.547, 9.586, 6.642], [1.046, 4.89, 6.918], [1.823, 7.919, 3.813], [1.078, 4.198, 0.878], [4.137, 6.923, 8.718]], "Sc": [[2.274, 6.321, 7.963], [3.329, 1.961, 4.017]], "Zr": [[4.157, 5.099, 2.438], [7.823, 0.491, 7.571], [3.895, 8.433, 4.225]]}}, "run_times": ["melt and quench on the learned potential PET-MAD-S 1.6 (with VASP's single points, to correct its pressure), 6 runs (97 to 102 atoms): 5,771 to 10,113 s each on 4 vCPUs (AMD EPYC).", "r²SCAN+rVV10 relaxation in VASP, 6 runs (97 to 102 atoms): 307 to 1,034 s each on 16 vCPUs (AMD EPYC).", "r²SCAN response to a field in VASP, 4 runs (97 to 102 atoms): 1,002 to 2,193 s each on 16 vCPUs (AMD EPYC, Intel Xeon).", "r²SCAN+rVV10 force constants in VASP, 4 runs (97 to 102 atoms): 335 to 822 s each on 16 vCPUs (AMD EPYC, Intel Xeon).", "r²SCAN+rVV10 elastic constants in VASP, 6 runs (97 to 102 atoms): 684 to 1,364 s each on 16 vCPUs (AMD EPYC, Intel Xeon).", "HSE06 levels in VASP, 4 runs (97 to 102 atoms): 135 to 341 s each on 16 vCPUs (AMD EPYC, Intel Xeon).", "r²SCAN optical spectrum in VASP, 4 runs (97 to 102 atoms): 370 to 982 s each on 16 vCPUs (AMD EPYC)."]}